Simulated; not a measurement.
{"formula": "Na2CaPaF8", "space_group": "I-4m2", "property": "Bader charges", "method": {"name": "r²SCAN, with Bader's analysis of the density", "program": "our DFT code", "known_error": "In our tests on over 100 crystals, our DFT code's and VASP's mean charges of an element differed by 0.01 e in the median, and by about 0.3 e at most, in perchlorates, where our DFT code's match a calculation with all the electrons."}, "notes": ["A Bader charge is not an oxidation state: in a salt it's usually smaller, and in an alloy it also counts how the atoms share the space.", "Our own script averages the atoms' charges, and gives any maximum of the density on a bond between two like atoms of a non-metal or metalloid to those atoms.", "The values leave out spin–orbit coupling.", "The remaining notes are on the crystal's structure and ground state.", "Few compounds of Pa have been made, so a missing competing phase is likelier than usual.", "A partly filled 5f shell has several states in r²SCAN, and a calculation can end in one that is up to 0.1 eV per atom above the lowest, with another gap and another ranking of the magnetic orders.", "r²SCAN puts the filled 5f levels of protactinium too high and the empty ones too low, so the real gap may be much wider than r²SCAN's, as it was by 1.5 to 2 eV in our tests of three dioxides.", "With spin–orbit coupling a gap in r²SCAN is usually too narrow, so it needn't be nearer the real one than the gap without.", "r²SCAN can choose the wrong magnetic order, or give one to a crystal that really has none."], "caution": "The crystal's structure or ground state is in some doubt; see the notes after the results.", "structure": {"cell": {"a": 5.49, "c": 10.919}, "sites": [["Na", "2a", 0, 0, 0], ["Na", "2c", 0, 0.5, 0.25], ["Ca", "2b", 0, 0, 0.5], ["Pa", "2d", 0, 0.5, 0.75], ["F", "16j", 0.2371, 0.2537, 0.6271]], "relaxed_in": "r²SCAN", "starting_structure": "a calculated one from the Open Quantum Materials Database"}, "values": {"mean_charges_e": {"Na": 0.91, "Ca": 1.7, "Pa": 2.93, "F": -0.81}, "mean_basin_volumes_Å3": {"Na": 8.1, "Ca": 11.4, "Pa": 16.5, "F": 15.0}}, "ground_state": {"method": "r²SCAN", "program": "our DFT code", "energy_above_hull_meV_per_atom": 15, "magnetic_order": "ferromagnetic", "kind_of_order_is_decided_in_this_method": false}, "notes_on_the_results": {"notes": ["The remaining notes are on the crystal's structure and ground state.", "The ground state's moments on protactinium are the spins alone, without the orbital moments that spin–orbit coupling brings. The real moments on protactinium, and their order, may be quite different, or they may vanish.", "The magnetic order is undecided, since the lowest states are too close to rank with confidence."]}, "run_times": {"this_property": ["Our DFT code, r²SCAN single point with Bader charges (12 atoms, 256 k-points, spin-polarised): 80 s on 4 vCPUs (Intel Xeon)."]}}